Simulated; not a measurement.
{"property": "core-level binding energies and their shifts (XPS)", "surface": "bare NiAl(110)", "species": "O3 (ozone), adsorbed whole. 2 of its O are each bonded to 1 Al and 1 Ni of the surface.", "structure_from": "r²SCAN+rVV10 in our DFT code relaxed it, after a search with a learned potential. It's the lowest structure found in which the adsorbate stays whole, but the search also met a lower product of a reaction. In that functional it lies at -4.24 eV from the clean slab and the free adsorbate.", "series": ["Core levels after adsorption of oxidants on bare NiAl(110), changing the oxidant", "Core levels after adsorption of O3 on bare silicides and aluminides, changing the compound"], "slab": "The slab was cut from the bulk crystal, with 4 atomic layers. The lowest 2 are held at the bulk's places. Here its cell has 32 Ni, 32 Al and 3 O in all, on 0.92 nm², which makes 1.08 of the added species per nm².", "definition": "A binding energy is the energy that takes one electron out of that atom's core shell, with the other electrons relaxed and the nuclei held, as in the main line of an X-ray photoelectron spectrum (XPS). It counts from the Fermi level. For a shift from a gas, the clean face's work function is added. A shift is this line less the other, so that a positive one is a higher binding energy. Its initial-state part is the change in the depth of the shell's Kohn–Sham level without a hole, and its final-state part is the rest, which is negative where the hole is better screened. Satellites, multiplets and vibrations are left out.", "method": "Plane-wave PAW DFT in VASP 6.6.1, in r²SCAN, RPBE and PBEsol, all on that one structure, with a cutoff of 450 eV, real-space projectors, Gaussian smearing of 0.15 eV, a Γ-centred 3×3 mesh, and the Coulomb kernel cut off across the vacuum. The PAW files are Ni, Al_GW and O. Each energy is the difference of two self-consistent total energies, with and without the hole (ΔSCF). The hole is spherical and has no spin, and the rest of the core is frozen. The runs have no spin. The electron goes to the Fermi level. Our own classical correction, for a charge and its mirror image with the calculated dipole, takes out the repulsion of the hole's periodic images. Charges are Bader's, from critic2, and count the hole's own. They're only a rough guide to a shift, since a hole makes its atom's basin swell, and the border between two atoms of one element moves easily. So a species' gain of Bader electrons overstates what the hole draws from the slab, most of all where its atom is bonded to the surface. A bond here is a distance within about 0.4 Å of the sum of two covalent radii.", "scale": "The calculation gives only differences, so each functional is made to match one measured line of each element, which no shift depends on: O 1s at 539.9 eV in H2O gas (as given by Ozaki et al., 2016); Ni 2p3/2 at 852.8 eV from the Fermi level in NiAl (as given by Hsu et al., 1988); Al 2p3/2 at 72.7 eV from the Fermi level in aluminium (as given by Preobrajenski et al., 2021).", "known_errors": "Our lab check was on faces of metals, clean and with atoms or small molecules. r²SCAN missed 19 measured shifts of the substrate's own top atoms by 0.07 eV on average, or 20% of their mean size (RPBE by 0.06 eV and PBEsol by 0.06 eV), and by 0.1 at most, and had the right sign in 15 of the 15 of 0.2 eV or more. It missed 34 binding energies by 0.20 eV on average, or 0.05% (RPBE by 0.26 eV and PBEsol by 0.27 eV), and by 0.7 at most. In a change of those from one species or surface to another it missed by 0.29 eV, or 23% of the changes' mean size. That met our own marks. It had no case like this one, with such a species on this sort of substrate, so these values' errors may be larger. The scale of Al is set in a metallic crystal, and carries over to other materials less well. On such scales r²SCAN's binding energies of gases were off from measurements by -0.1 to +0.1 eV for Sn, -1.2 to -0.3 eV for Ti, -1.1 to -0.3 eV for Cr, +0.3 to +0.4 eV for Fe and +0.2 to +0.9 eV for Co (at most 0.3%), and no other element was tested. A distance between such a line and another element's has that error too, and shifts between like compounds should be surer. On the molecules by which we chose the PAW files, r²SCAN's shifts differed on average from those of all-electron PySCF, whose whole core relaxes, by 0.03 eV for O (2%; 8 molecules; 0.05 eV in the final-state part alone), 0.08 eV for Ni (8%; 3 molecules; 0.23 eV in the final-state part alone) and 0.15 eV for Al (6%; 6 molecules; 0.09 eV in the final-state part alone). In tests on Al, Cu or Ru, a line moved by 0.02 eV on average and 0.07 at most with the holes twice as far apart, at the same coverage (6 holes, in PBEsol); by 0.01 eV on average and 0.02 at most with a finer k-mesh (6 holes, in PBEsol); by 0.04 eV on average and 0.14 at most with a cutoff of 600 eV and exact projectors (6 holes, in r²SCAN). At the top of a tall species the holes' distance moved one by 0.11 eV. No thicker slab of a metal was tested. No shift of a surface species from a free molecule was checked against measurements, and such a one also has the error of the face's vacuum level. The lines are for this coverage, and include the field of the species in the other cells. In three PBEsol tests outside metals, a quarter of the coverage moved a line by 0.14 to 0.37 eV, or 14 to 27% of the species' change to the vacuum level. A line also depends on its structure: bonds 0.02 Å shorter moved one molecule's Hf 4f by 0.22 eV.", "substrate": {"about": "Its own lines are of a hole in a supercell of 128 atoms of the bulk crystal, at the slab's calculated lattice. The scales' crystals have lattices of their own, so even a pure metal's line can differ a little from the one that sets its scale.", "binding_energy_eV": {"Ni 2p3/2": {"r²SCAN": 852.87, "RPBE": 852.87, "PBEsol": 852.87}, "Al 2p3/2": {"r²SCAN": 72.42, "RPBE": 72.48, "PBEsol": 72.46}}, "clean_face's_work_function_eV": {"r²SCAN": 4.83, "RPBE": 4.62, "PBEsol": 4.81}, "work_function_with_the_species_in_r²SCAN_eV": 5.09}, "lines": [{"line": "O 1s", "atom": "O1", "which_is": "O in O3, bonded to O, and to Al and Ni of the surface", "atoms_like_it_with_itself": 2, "bond_lengths_ang": {"O": [1.47], "surface Al": [1.87], "surface Ni": [1.97]}, "height_over_the_clean_face's_outermost_heavy_atom_ang": 1.3, "binding_energy_eV": {"r²SCAN": 531.45, "RPBE": 531.41, "PBEsol": 531.61}, "shifts": [{"from": "free O3's O bonded to O", "eV": {"r²SCAN": -5.47, "RPBE": -5.55, "PBEsol": -5.36}, "initial-state_part_in_r²SCAN_eV": -1.05, "final-state_part_in_r²SCAN_eV": -4.42}], "in_r²SCAN": {"bader_charge_without_and_with_the_hole_e": [-0.8, -0.56], "species'_gain_of_bader_electrons_with_the_hole": 0.69, "correction_for_the_hole's_images_already_included_eV": 0.0}}, {"line": "O 1s", "atom": "O2", "which_is": "O in O3, bonded to 2 O", "atoms_like_it_with_itself": 1, "bond_lengths_ang": {"O": [1.47, 1.47]}, "height_over_the_clean_face's_outermost_heavy_atom_ang": 2.2, "binding_energy_eV": {"r²SCAN": 532.05, "RPBE": 531.96, "PBEsol": 532.1}, "shifts": [{"from": "free O3's O bonded to 2 O", "eV": {"r²SCAN": -10.42, "RPBE": -10.45, "PBEsol": -10.34}, "initial-state_part_in_r²SCAN_eV": -4.93, "final-state_part_in_r²SCAN_eV": -5.49}], "in_r²SCAN": {"bader_charge_without_and_with_the_hole_e": [-0.06, -0.09], "species'_gain_of_bader_electrons_with_the_hole": 0.96, "correction_for_the_hole's_images_already_included_eV": 0.0}}, {"line": "Ni 2p3/2", "atom": "Ni3", "which_is": "surface Ni bonded to 6 Al and 3 Ni, and to O of the species", "atoms_like_it_with_itself": 2, "bond_lengths_ang": {"Al": [2.31, 2.4, 2.46, 2.47, 2.58, 2.65], "Ni": [2.72, 2.72, 2.76], "species O": [1.97]}, "height_over_the_clean_face's_outermost_heavy_atom_ang": -0.2, "binding_energy_eV": {"r²SCAN": 852.48, "RPBE": 852.49, "PBEsol": 852.5}, "shifts": [{"from": "the substrate's own line", "eV": {"r²SCAN": -0.39, "RPBE": -0.38, "PBEsol": -0.37}, "initial-state_part_in_r²SCAN_eV": -0.31, "final-state_part_in_r²SCAN_eV": -0.08}], "in_r²SCAN": {"bader_charge_without_and_with_the_hole_e": [-1.32, -0.62], "correction_for_the_hole's_images_already_included_eV": 0.0}}, {"line": "Al 2p3/2", "atom": "Al4", "which_is": "surface Al bonded to 6 Ni and 4 Al, and to O of the species", "atoms_like_it_with_itself": 2, "bond_lengths_ang": {"Ni": [2.46, 2.47, 2.57, 2.58, 2.6, 2.65], "Al": [2.88, 2.94, 2.97, 2.99], "species O": [1.87]}, "height_over_the_clean_face's_outermost_heavy_atom_ang": 0.1, "binding_energy_eV": {"r²SCAN": 72.79, "RPBE": 72.82, "PBEsol": 72.81}, "shifts": [{"from": "the substrate's own line", "eV": {"r²SCAN": 0.37, "RPBE": 0.35, "PBEsol": 0.35}, "initial-state_part_in_r²SCAN_eV": 0.42, "final-state_part_in_r²SCAN_eV": -0.05}], "in_r²SCAN": {"bader_charge_without_and_with_the_hole_e": [1.79, 0.53], "correction_for_the_hole's_images_already_included_eV": 0.0}}], "agreement_of_the_functionals": {"shifts_whose_sign_they_agree_on": 4, "shifts_whose_sign_they_disagree_on": 0, "their_mean_span": "0.09 eV, or 2% of the shifts' mean size"}, "clean_face's_top_atoms'_binding_energies_in_r²SCAN_eV": ["Al bonded to 6 Ni and 4 Al, 0.0 Å deep: 72.25", "Ni bonded to 6 Al and 4 Ni, 0.2 Å deep: 852.50", "Al bonded to 8 Ni and 6 Al, 2.1 Å deep: 72.27", "Ni bonded to 8 Al and 6 Ni, 2.1 Å deep: 852.83"], "structure": {"about": "In Å, with z along the outward normal. The atoms with lines are numbered, and the rest of the species and the slab's nearest atoms follow.", "cell_ang": [[11.43, 0.0, 0.0], [-5.715, 8.082, 0.0], [0.0, 0.0, 19.0]], "atoms": ["O1 0.00 0.00 0.00", "O2 -0.80 0.89 0.86", "Ni3 0.84 0.91 -1.53", "Al4 -0.83 -1.13 -1.24", "O -1.59 1.79 0.00", "Al -0.76 2.91 -1.24", "Ni -2.44 0.88 -1.53", "Al 2.10 0.89 -3.46", "Al 2.12 2.93 -1.32", "Al -0.80 0.89 -3.37", "Ni -2.23 -3.13 -1.52", "Ni 0.61 -3.10 -1.55", "Al 2.15 -1.18 -1.37", "Ni -2.23 -1.09 -3.39", "Ni 0.63 -1.11 -3.39", "Ni 0.64 2.88 -3.39", "Ni 3.56 0.89 -1.54", "Al 1.97 -5.12 -1.37", "Al -3.71 -1.15 -1.32", "Al -0.81 -3.12 -3.44", "Ni 3.51 -3.19 -1.55"]}, "run_times": ["the ground state of a slab in VASP, in PBEsol and then RPBE and then r²SCAN (67 atoms): 1,085 s on 16 vCPUs (AMD EPYC).", "a core hole of a slab in VASP, in PBEsol and then RPBE and then r²SCAN, 4 runs (67 atoms): 556 to 846 s each on 16 vCPUs (AMD EPYC, Intel Xeon)."]}